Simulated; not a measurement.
{"formula": "BaWO4", "space_group": "I4_1/a", "property": "relaxed structure and ground state", "method": {"name": "rVV10", "program": "VASP 6.6.1", "in_general": "The crystal is relaxed with density functional theory in VASP, a plane-wave PAW code, using rVV10, a nonlocal van der Waals functional, with spin. DFT starts from a learned potential's guess (PET-MAD or PET-OMat) where that lies near the starting structure, and from the starting structure too where the guess goes far. A few collinear magnetic orders are tried wherever a moment survives, and the relaxation keeps the starting symmetry unless such an order lowers it. All this is at 0 K, for perfectly ordered crystals, without zero-point energy, spin–orbit coupling or a Hubbard U. VASP gives the energies, forces and stresses, and our own optimiser moves the atoms and the cell, with the stress corrected for the finite cutoff."}, "structure": {"origin_choice": 2, "cell": {"a": 5.667, "c": 12.723}, "sites": [["Ba", "4a", 0, 0.25, 0.125], ["W", "4b", 0, 0.25, 0.625], ["O", "16f", 0.1284, 0.0182, 0.7044]], "relaxed_in": "rVV10", "starting_structure": "a calculated one from the Materials Project", "before_relaxation": {"space_group": "I4_1/a", "origin_choice": 2, "cell": {"a": 5.667, "c": 12.739}, "sites": [["Ba", "4a", 0, 0.25, 0.125], ["W", "4b", 0, 0.25, 0.625], ["O", "16f", 0.1255, 0.0193, 0.7036]]}}, "values": {"volume_Å3_per_atom": 17.02, "density_g_per_cm3": 6.26, "formation_energy_eV_per_atom": -2.863, "band_gap_eV": 4.55, "least_direct_gap_eV": 4.58, "magnetic_order": "none"}, "notes_on_the_results": {"notes": ["Relaxed BaWO₄: space group I4_1/a, 12 atoms in the primitive cell, 17.02 Å³ per atom, 6.26 g/cm³", "Neighbours: Ba has 8 O (4 at 2.75 and 4 at 2.79 Å) [BaO₈ triangular dodecahedron]. W has 4 O at 1.81 Å [WO₄ tetrahedron]. O has 1 W at 1.81 Å and 2 Ba at 2.75 and 2.79 Å.", "Formation energy: −2.863 eV per atom, from bcc Ba (space group Im-3m), bcc W (space group Im-3m) and O₂ molecules.", "Magnetism: no moments survive from a start with parallel spins.", "Band gap (rVV10): 4.55 eV, indirect, from Γ to the zone-boundary point k = (0, 0, 1). The least direct gap is 4.58 eV, at Γ. Here k is in the reciprocal axes of the conventional cell."]}, "run_times": {"this_calculation": ["VASP, rVV10 single point, 2 runs (12 atoms): 63 s (32 k-points, spin-polarised, light settings) and 95 s (128 k-points) on 16 vCPUs.", "The learned potential PET-OMat, finite-difference Hessian to precondition DFT's relaxation (12 atoms): 7 s on 4 vCPUs (AMD EPYC).", "VASP, rVV10 relaxation (12 atoms, 32 k-points, 4 steps): 3.0 min on 16 vCPUs (AMD EPYC).", "VASP, rVV10 single point with band energies (12 atoms, 4×4×4 k-mesh, bands at 50 k-points): 2.0 min on 16 vCPUs (AMD EPYC).", "Together these used 2.1 vCPU-hours."]}}